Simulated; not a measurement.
{"formula": "Dy3CuSiS7", "space_group": "P6_3", "property": "relaxed structure and formation energy", "method": {"name": "r²SCAN", "program": "our DFT code", "known_error": "On compounds of trivalent lanthanides with 4f in the core in our tests, it missed measured volumes by 1.5% and five formation enthalpies by 0.1 eV per atom on average. Its competing phases and elements may have used any of our builds. Put on one zero, their energies agreed within 0.13 meV per atom in nine of ten, but about one magnetic run in fifty ended in another state."}, "notes": ["A learned potential took the relaxation's first steps, and DFT finished it. No distortion of lower symmetry was looked for, except any that an order of spins or orbitals brings, so the crystal may be unstable against one.", "The hull is built from a list of measured and predicted phases of these elements, in the same method. Most of those were relaxed by a learned potential and then loosely by DFT, which in a few left the potential's cell as it was.", "A label such as S1 counts that element's sites, in the structure's order.", "Our list of phases has no other structure of this formula, so none was compared.", "Dy is calculated as trivalent, with its 4f electrons held in the core, so their moment and levels are left out. Its PAW file is pslibrary's, regenerated with an added f projector that was set by agreement with VASP.", "Holding 4f in the core leaves false steps in formation energy from one lanthanide to the next. The energy above the hull mostly cancels these steps. A frozen 4f shell overstates the lanthanides' contraction. In our r²SCAN tests against measured cells, insulators' volumes were typically 2% too large with Pr or Nd and 1 to 2% too small with Dy to Tm, against 0.5% too large with Y, La or Lu.", "r²SCAN puts Cu's and Ag's filled d levels too high, so such a compound's gap is typically 0.6 to 1.1 eV too narrow, and can close."], "structure": {"cell": {"a": 9.862, "c": 5.689}, "sites": [["Dy", "6c", 0.1291, 0.3574, 0], ["Cu", "2a", 0, 0, 0.4563], ["Si", "2b", "1/3", "2/3", 0.5892], ["S", "2b", "1/3", "2/3", 0.2201], ["S", "6c", 0.0943, 0.257, 0.4721], ["S", "6c", 0.1067, 0.5833, 0.7378]], "relaxed_in": "r²SCAN", "before_relaxation": {"source": "a calculated one from the Materials Project", "space_group": "P6_3", "cell": {"a": 9.887, "c": 5.703}, "sites": [["Dy", "6c", 0.1308, 0.3573, 0], ["Cu", "2a", 0, 0, 0.456], ["Si", "2b", "1/3", "2/3", 0.5885], ["S", "2b", "1/3", "2/3", 0.2178], ["S", "6c", 0.0959, 0.2585, 0.473], ["S", "6c", 0.1058, 0.5822, 0.7378]]}}, "values": {"formation_energy_eV_per_atom": -1.779, "energy_above_hull_meV_per_atom": 0, "band_gap_eV": 2.05, "gap_is_direct": false, "least_direct_gap_eV": 2.27, "density_g_per_cm3": 5.57, "volume_Å3_per_atom": 19.97, "magnetic_order_without_4f_moments": "none", "dimensions_of_bonding": 3, "is_polar": true, "nearest_neighbours_Å": {"Si–S": 2.1, "Cu–S": 2.22, "Dy–S": 2.75}, "neighbours": {"Dy": "8 S at 2.75 to 3.13 Å and 1 Cu at 3.10 Å", "Cu": "3 S at 2.22 Å, 2 Cu at 2.84 Å and 3 Dy at 3.10 Å [CuS₃ trigonal plane]", "Si": "4 S (1 at 2.10 and 3 at 2.13 Å) [SiS₄ tetrahedron, angles 105 to 113°]", "S1": "1 Si at 2.10 Å and 3 Dy at 2.96 Å", "S2": "1 Cu at 2.22 Å and 4 Dy at 2.75 to 3.13 Å", "S3": "1 Si at 2.13 Å and 3 Dy (1 at 2.78, 1 at 2.88 and 1 at 2.99 Å)"}, "shortest_distances_of_other_pairs_Å": {"Dy–Si": 3.56}, "lowest_mixture_of_other_formulas": [{"formula": "Dy2S3", "space_group": "Ia-3", "share_of_atoms": 0.455, "formation_energy_eV_per_atom": -2.412, "structure_is_by_analogy": true}, {"formula": "Dy4Si3S12", "space_group": "P2_1/c", "share_of_atoms": 0.324, "formation_energy_eV_per_atom": -1.636, "structure_is_from": "the Materials Project"}, {"formula": "Cu5Si2S7", "space_group": "C2", "share_of_atoms": 0.212, "formation_energy_eV_per_atom": -0.55, "structure_is_by_analogy": true}, {"formula": "Cu4Si", "space_group": "P2_13", "share_of_atoms": 0.009, "formation_energy_eV_per_atom": -0.081, "structure_is_from": "our own calculations"}], "energy_above_that_mixture_meV_per_atom": -35}, "measured": ["Measured: density 5.591 g/cm³ (hexagonal, calculated from X-ray cell)."], "notes_on_the_results": {"notes": ["Through its 8 S, Dy shares faces with 2 Dy, edges with 4 Dy, 1 Cu and 1 Si, and corners with 6 Dy, 2 Cu and 2 Si. Through its 3 S, Cu shares edges with 3 Dy, and corners with 6 Dy. Through its 4 S, Si shares edges with 3 Dy, and corners with 6 Dy.", "The formation energy is relative to hcp Dy (taken without spin, though weak 5d moments would lower that metal by about 20 meV per atom in r²SCAN with 4f frozen), fcc Cu, diamond Si and orthorhombic S₈.", "The Cu₅Si₂S₇ in the mixture lies 8 meV per atom below a measured form, which is in space group Cc (COD 2107232).", "The relaxed crystal is itself among the listed phases, one from the Materials Project, and the Materials Project or the COD lists a sample in its space group.", "No moments survive from a start with parallel spins.", "The band gap is indirect, from a point near k = (0, 0, 0.29) to K. The least direct gap lies at a point near k = (0.32, 0.24, 0). Here k is in the reciprocal axes of the conventional cell."]}, "run_times": {"relaxation_and_ground_state": ["The learned potential PET-OMat, first guess at the structure, which DFT may not use (24 atoms): 12 s on 4 vCPUs (AMD EPYC).", "Our DFT code, r²SCAN single point (24 atoms, 36 k-points, spin-polarised): 38 s on 4 vCPUs (AMD EPYC).", "Our DFT code, r²SCAN single point (24 atoms, 112 k-points): 14 s on 16 vCPUs (AMD EPYC).", "Our DFT code, r²SCAN relaxation (24 atoms, 36 k-points, 6 steps): 17 s on 16 vCPUs (AMD EPYC).", "Our DFT code, r²SCAN single point with band energies, 3 runs (24 atoms, 36 k-points): from 13 s (bands at 14 k-points) to 28 s (bands at 55 k-points) on 16 vCPUs (AMD EPYC), summing to 58 s.", "Together these used 27 vCPU-minutes."]}}